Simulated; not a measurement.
{"formula": "BaSnF4", "space_group": "P4/nmm", "property": "lattice thermal conductivity", "of": {"temperature_K": 300}, "method": {"name": "the phonons' Boltzmann equation with three-phonon, four-phonon and isotope scattering, and wave-like tunnelling between branches, on forces from r²SCAN+rVV10", "program": "The DFT code, phono3py 4.13 and FourPhonon 1.3, with our own scripts for the force constants", "known_error": "In our tests near 300 K, some in PBEsol, crystals that were too anharmonic for this method or had imaginary modes came out at 0.3 to 4 times the measured value."}, "notes": ["The crystal is taken as perfectly ordered, and any mixing of its elements on one kind of site, as in a solid solution, would usually lower the conductivity, and greatly if their masses differ widely.", "An element's sites are numbered in the order in which the structure lists them.", "Wavevectors q are in the reciprocal axes of the conventional cell.", "The values leave out spin–orbit coupling.", "The remaining notes are on the crystal's structure and ground state.", "The gap of a halide in r²SCAN+rVV10 is typically 25 to 35% too narrow, by our tests."], "caution": "Some of these results are doubtful; see the notes after them.", "values": {"conductivity_W_per_m_K": null}, "structure": {"origin_choice": 2, "cell": {"a": 4.307, "c": 10.822}, "sites": [["Ba", "2c", 0.25, 0.25, 0.1367], ["Sn", "2c", 0.25, 0.25, 0.6199], ["F", "2a", 0.75, 0.25, 0], ["F", "2c", 0.25, 0.25, 0.8116], ["F", "4f", 0.75, 0.25, 0.3186]], "relaxed_in": "r²SCAN+rVV10", "starting_structure": "a calculated one from the Materials Project"}, "ground_state": {"method": "r²SCAN+rVV10", "program": "dft", "energy_above_hull_meV_per_atom": 0, "magnetic_order": "none"}, "notes_on_the_results": {"notes": ["The conductivity isn't settled, since at 300 K the calculated widths of its phonons are on average 9.6% of their frequencies, and we trust this perturbation theory only up to 8%. The fitted force constants give no imaginary phonon.", "Much of the heat would pass by tunnelling between modes, which this method overestimates in a crystal of weakly bound layers, chains or molecules. The solution itself came to 1.43 W/(m K), as a mean over directions. That and the figures below may be far off, and count as no values. In our tests, crystals that were too anharmonic mostly came out at 0.4 to 0.9 times their measured conductivities, but CuI at 4 times. The force constants were fitted to the forces in 76 randomly displaced supercells, with Born charges found by perturbation theory with r²SCAN.", "By direction, the solution came to 1.85 W/(m K) in the plane of a and b, and 0.59 along c. The lowest isn't settled, since much of it is tunnelling between modes, which this method overestimates across weakly bound layers or chains.", "The heat capacity is 2.26 MJ/(m³ K). In displacements as large as classical thermal motion's, the cubic forces are 23% of the harmonic ones. The strongest bonds set that figure, which says little of a loosely held atom. Over all the modes, most of which carry little heat, the phonons' widths are on average 9.6% of their frequencies. Four-phonon collisions make 21% of the scattering of those that carry the heat.", "Half of the heat is carried by phonons below 62 cm⁻¹, and nine tenths below 233, in a spectrum that reaches 460. Half is carried by free paths of over 2.6 nm, in modes that hold 4.0% of the heat capacity. Half is carried by phonons that are faster than 1.9 km/s, and half by those that live longer than 1.2 ps. These medians follow whichever modes still carry the heat, so more scattering can raise them.", "By frequency, in steps of 50 cm⁻¹ from zero, the shares of the heat are 41, 28, 13, 6, 5 and 4%, with 3% above 300. By branch, counted from the lowest at each wavevector, the first 6 carry 14, 16, 17, 5, 5 and 5%, and the other 30 together 38%.", "These are the 8 modes with the largest shares of the heat on this mesh of 845 wavevectors, each with its number of equivalent wavevectors, its frequency, speed and lifetime, and their joint share: branch 3 at q = (0, 0, 1/5), ×2, 15 cm⁻¹, 2.3 km/s, 50 ps, 2.6%; branch 3 at q = (1/13, 0, 1/5), ×8, 28 cm⁻¹, 3.0 km/s, 8.3 ps, 2.5%; branch 3 at q = (1/13, 0, 0), ×4, 25 cm⁻¹, 3.9 km/s, 8.3 ps, 2.4%; branch 2 at q = (1/13, 0, 0), ×4, 11 cm⁻¹, 2.0 km/s, 30 ps, 2.3%; branch 2 at q = (1/13, 0, 1/5), ×8, 15 cm⁻¹, 1.7 km/s, 20 ps, 1.9%; branch 1 at q = (1/13, 0, 0), ×4, 10 cm⁻¹, 1.6 km/s, 35 ps, 1.7%; branch 1 at q = (1/13, 0, 1/5), ×8, 15 cm⁻¹, 1.6 km/s, 17 ps, 1.5%; branch 1 at q = (1/13, 1/13, 1/5), ×8, 16 cm⁻¹, 1.7 km/s, 17 ps, 1.5%. The modes nearest Γ also stand for the longer waves that the mesh misses, so their shares, and those of the lowest frequencies, depend on the mesh. The four-phonon rates are sampled at random, so the lifetime and share of a mode that is scattered mostly that way can be far off.", "It would be 21% higher without four-phonon scattering, the same with one isotope of each element, and 1% lower by relaxation times, which treat every collision as resisting the flow. Tunnelling between modes gives 32% of it, or 0.46 W/(m K), which is left out of the shares of the heat above. Our own correction for the longest sound waves, which phono3py's mesh samples poorly, gives 6% of the conductivity. In grains of 100 nm, whose walls scatter every phonon, it is 1.33 W/(m K), or 93% as much. Of the heat in those grains, tunnelling aside, half is carried below 71 cm⁻¹ and nine tenths below 242, and the lowest three branches carry 42%. Tunnelling isn't calculated again for the mean values without four-phonon scattering, with one isotope of each element and in grains, but is held at 0.46 W/(m K).", "By the fitted force constants, the lowest optical mode at Γ is 50 cm⁻¹, moving the atoms mostly perpendicular to c, with 70% of its kinetic energy on Sn and 29% on F (15% on F3 and 14% on F2); and the lowest mode of the waves that double the cell, at Z, is 21 cm⁻¹, moving the atoms mostly perpendicular to c, with 52% of its kinetic energy on Ba, 29% on Sn and 20% on F. Under 40 cm⁻¹ the fit can be off by tens of cm⁻¹, and can hide a weak instability.", "At 300 K its phonons are strongly damped. Heat then also shifts their frequencies, which is left out, and can change the value by a third or more.", "A separate calculation of its harmonic spectrum, by frozen waves, found no imaginary mode at its own wavevectors."]}, "run_times": {"this_property": ["Drawing of randomly displaced supercells: 1 s on 4 vCPUs (AMD EPYC).", "r²SCAN+rVV10 single point, 24 runs: from 13 s (60 atoms, 2 k-points) to 20 s (36 atoms, 2×2×2 k-mesh) on 4 vCPUs (AMD EPYC), summing to 6.7 min.", "r²SCAN+rVV10 single point, 56 runs: from 8 s (36 atoms, 12 k-points) to 21 s (60 atoms, 6 k-points) on 16 vCPUs, summing to 11 min.", "r²SCAN DFPT permittivity and Born charges with their ground state (12 atoms, 64 k-points, further k-points of its own for the field's response): 11 s on 16 vCPUs (AMD EPYC).", "phono3py and FourPhonon, phonon Boltzmann transport with three-phonon scattering and randomly sampled four-phonon processes, after a fit of force constants to given forces (12 atoms, 845 three-phonon q-points): 4.2 min on 16 vCPUs (AMD EPYC).", "Together these used 4.6 vCPU-hours."]}}